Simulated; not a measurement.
{"formula": "BiCuS2", "space_group": "Pnma", "property": "band gap under pressure", "method": {"name": "r²SCAN+rVV10, from cells of slightly less and more volume with the shape and atoms relaxed, at 0 K", "program": "dft", "known_error": "In our tests of r²SCAN on nine mostly stiff crystals without moments, the gap's dE/d ln V was on average 1.0 eV from the measured one and its dE/dP 7 meV per GPa, though a soft crystal's error per GPa can be many times that."}, "notes": ["The remaining notes are on the crystal's structure and ground state.", "The ground state's two gaps alone don't show whether spin–orbit coupling has inverted the bands.", "r²SCAN+rVV10 puts Cu's and Ag's filled d levels too high, so such a compound's gap is typically 0.6 to 1.1 eV too narrow, and can close.", "With spin–orbit coupling a gap in r²SCAN+rVV10 is usually too narrow, unless the bands are inverted, so it needn't be nearer the real one than the gap without."], "caution": "Some of these results are doubtful; see the notes after them.", "structure": {"cell": {"a": 6.18, "b": 3.891, "c": 14.362}, "sites": [["Bi", "4c", 0.2323, 0.25, 0.0623], ["Cu", "4c", 0.2443, 0.25, 0.8285], ["S", "4c", 0.1389, 0.25, 0.4011], ["S", "4c", 0.377, 0.25, 0.6804]], "relaxed_in": "r²SCAN+rVV10", "starting_structure": "a measured one from the Crystallography Open Database"}, "values": {"gap_slope_with_pressure_meV_per_GPa": null, "gap_slope_with_log_volume_eV": null, "least_direct_gap_slope_with_log_volume_eV": -1.67, "hydrostatic_bulk_modulus_GPa": 60.8}, "ground_state": {"method": "r²SCAN+rVV10", "program": "dft", "energy_above_hull_meV_per_atom": 0, "band_gap_eV": 0.72, "band_gap_with_spin_orbit_eV": 0.55, "magnetic_order": "none"}, "notes_on_the_results": {"notes": ["With 2% less and more volume (steps of 0.02 in ln V), and the shape and atoms relaxed, the pressure changes by +1.28 and −1.15 GPa, which is a bulk modulus of 60.8 GPa. Each 1% of volume changes a by 0.36%, b by 0.30% and c by 0.34%.", "The r²SCAN+rVV10 gap changes by −17 meV when squeezed and by 0 meV when stretched. Those make no single slope, as the bottom of the conduction bands moves to another k-point when stretched. The squeezed side alone gives a dE/d ln V of 0.83 eV and the stretched side 0.00, and neither counts as a result.", "The least direct gap changes by +36 meV when squeezed and by −30 meV when stretched, so its dE/d ln V is −1.67 eV and its dE/dP is 27.5 meV per GPa.", "Spin–orbit coupling may invert the bands, and these values, which leave it out, could then be far off."]}, "run_times": {"this_property": ["r²SCAN+rVV10 relaxation in a fixed cell, 6 runs (16 atoms, 112 k-points): from 15 s (4 steps) to 63 s (7 steps) on 16 vCPUs, summing to 2.7 min.", "r²SCAN+rVV10 single point with band energies, 3 runs (16 atoms): from 10 s (80 k-points, bands at 39 k-points) to 18 s (80 k-points, bands at 47 k-points) on 16 vCPUs, summing to 39 s.", "Together these used 53 vCPU-minutes."]}}